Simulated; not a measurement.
{"formula": "La2Co4GeSi3", "space_group": "P4mm", "property": "Bader charges", "method": {"name": "r²SCAN, with Bader's analysis of the density", "program": "our DFT code", "known_error": "In our tests on over 100 crystals, our DFT code's and VASP's mean charges of an element differed by 0.01 e in the median, and by about 0.3 e at most, in perchlorates, where our DFT code's match a calculation with all the electrons."}, "notes": ["Sites are numbered by element in the order of the structure's list, and are given only where an element's atoms differ by 0.05 e or more.", "A Bader charge is not an oxidation state: in a salt it's usually smaller, and in an alloy it also counts how the atoms share the space.", "Our own script averages the atoms' charges, and gives any maximum of the density on a bond between two like atoms of a non-metal or metalloid to those atoms.", "Electrons between the atoms, as in an electride, count as an atom's unless the density has a maximum there.", "The remaining notes are on the crystal's structure and ground state.", "r²SCAN puts the magnetic metals Cr, Fe and Co too low in energy beside many of their compounds, so one that has been made can seem unstable, most of all where that element is among its competing phases.", "r²SCAN can give a metal moments that are too large, or that the real one lacks, and can choose the wrong order."], "caution": "The crystal's structure or ground state is in some doubt; see the notes after the results.", "values": {"mean_charges_e": {"La": 1.53, "Co": -0.45, "Ge": -0.54, "Si": -0.24}, "charges_of_unlike_sites_e": {"Co1": -0.52, "Co2": -0.38}, "mean_basin_volumes_Å3": {"La": 20.3, "Co": 14.0, "Ge": 18.5, "Si": 16.5}}, "structure": {"cell": {"a": 4.041, "c": 10.096}, "sites": [["La", "1a", 0, 0, 0], ["La", "1b", 0.5, 0.5, 0.4965], ["Co", "2c", 0.5, 0, 0.2481], ["Co", "2c", 0.5, 0, 0.7543], ["Ge", "1a", 0, 0, 0.6359], ["Si", "1a", 0, 0, 0.3529], ["Si", "1b", 0.5, 0.5, 0.1406], ["Si", "1b", 0.5, 0.5, 0.8595]], "relaxed_in": "r²SCAN", "starting_structure": "a guess, made by putting other elements into another crystal's structure, and relaxing or resizing it with learned potentials"}, "ground_state": {"method": "r²SCAN", "program": "our DFT code", "energy_above_hull_meV_per_atom": 2, "magnetic_order": "antiferromagnetic"}, "notes_on_the_results": {"notes": ["The remaining notes are on the crystal's structure and ground state.", "In its magnetic order, a distortion strains the crystal by up to 1.2%, which is averaged out in the structure that is given."]}, "run_times": {"this_property": ["Our DFT code, r²SCAN single point with Bader charges (20 atoms, 288 k-points, spin-polarised): 2.8 min on 16 vCPUs (AMD EPYC)."]}}